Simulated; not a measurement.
{"property": "core-level binding energies and their shifts (XPS)", "molecule": "Hthd", "molecule_name": "2,2,6,6-tetramethyl-3,5-heptanedione (enol)", "structure_from": "One conformer of a single free molecule, which r²SCAN+rVV10 in our DFT code relaxed from the learned potential OrbMol's. Some such vapours are largely dimers, and some of these compounds may never have been made.", "series": ["Core levels of the β-diketones, as free molecules, changing the end groups"], "definition": "A binding energy is the energy that takes one electron out of that atom's core shell, with the other electrons relaxed and the nuclei held, as in the main line of an X-ray photoelectron spectrum (XPS). It counts from the vacuum level. A shift is this line less the other, so that a positive one is a higher binding energy. Its initial-state part is the change in the depth of the shell's Kohn–Sham level without a hole, and its final-state part is the rest, which is negative where the hole is better screened. Satellites, multiplets and vibrations are left out.", "method": "Plane-wave PAW DFT in VASP 6.6.1, in r²SCAN, HSE06, RPBE and PBEsol, all on that one structure, with a cutoff of 450 eV, real-space projectors, Gaussian smearing of 0.05 eV and a cube 20 Å wide, with the Coulomb kernel cut off. The PAW files are C, O and H. Each energy is the difference of two self-consistent total energies, with and without the hole (ΔSCF). The hole is spherical and has no spin, and the rest of the core is frozen. The runs have no spin. The electron leaves the molecule. With a hole the bands' fillings are held, with few or no empty bands, so VASP's warnings of too few bands and of their order are expected. The energy is minimised until a step gains under 3 meV, or for at most 40 steps (twice, if those still gain over 30), in PBEsol from the ground state's orbitals, and then in each other functional from the last one's. That aims at the state which grows out of the ground state, though where the hole pulls an empty level down, electrons can drift into it. Charges are Bader's, from critic2, and count the hole's own. They're only a rough guide to a shift, since a hole makes its atom's basin swell, and the border between two atoms of one element moves easily.", "scale": "The calculation gives only differences, so each functional is made to match one measured line of each element, which no shift depends on: C 1s at 290.84 eV in CH4 gas (as given by Wang and Chong, 2025); O 1s at 539.9 eV in H2O gas (as given by Ozaki et al., 2016).", "known_errors": "Our lab check was on free molecules. r²SCAN missed 90 measured shifts between two gases or two atoms of one by 0.14 eV on average, or 7% of their mean size (HSE06 by 0.16 eV, RPBE by 0.21 eV and PBEsol by 0.17 eV), and by 0.8 at most, and had the right sign in 86 of the 86 of 0.2 eV or more. That met our own marks. On the molecules by which we chose the PAW files, r²SCAN's shifts differed on average from those of all-electron PySCF, whose whole core relaxes, by 0.05 eV for C (1%; 10 molecules; 0.03 eV in the final-state part alone) and 0.03 eV for O (2%; 8 molecules; 0.05 eV in the final-state part alone). A line also depends on its structure: bonds 0.02 Å shorter moved one molecule's Hf 4f by 0.22 eV.", "lines": [{"line": "C 1s", "atom": "C1", "which_is": "C bonded to 3 H and C", "atoms_like_it_with_itself": 1, "bond_lengths_ang": {"H": [1.09, 1.09, 1.09], "C": [1.53]}, "binding_energy_eV": {"r²SCAN": 290.15, "HSE06": 290.18, "RPBE": 290.1, "PBEsol": 290.18}, "shifts": [{"from": "free CH4's C bonded to 4 H", "eV": {"r²SCAN": -0.69, "HSE06": -0.66, "RPBE": -0.74, "PBEsol": -0.66}, "initial-state_part_in_r²SCAN_eV": 0.13, "final-state_part_in_r²SCAN_eV": -0.82}], "in_r²SCAN": {"bader_charge_without_and_with_the_hole_e": [-0.01, -1.1]}}, {"line": "C 1s", "atom": "C2", "which_is": "C bonded to 3 H and C", "atoms_like_it_with_itself": 2, "bond_lengths_ang": {"H": [1.09, 1.09, 1.09], "C": [1.54]}, "binding_energy_eV": {"r²SCAN": 290.43, "HSE06": 290.47, "RPBE": 290.37, "PBEsol": 290.45}, "shifts": [{"from": "free CH4's C bonded to 4 H", "eV": {"r²SCAN": -0.41, "HSE06": -0.37, "RPBE": -0.47, "PBEsol": -0.39}, "initial-state_part_in_r²SCAN_eV": 0.5, "final-state_part_in_r²SCAN_eV": -0.91}], "in_r²SCAN": {"bader_charge_without_and_with_the_hole_e": [0.06, -1.06]}}, {"line": "C 1s", "atom": "C3", "which_is": "C bonded to 4 C", "atoms_like_it_with_itself": 1, "bond_lengths_ang": {"C": [1.53, 1.53, 1.54, 1.54]}, "binding_energy_eV": {"r²SCAN": 290.72, "HSE06": 290.83, "RPBE": 290.65, "PBEsol": 290.85}, "shifts": [{"from": "free CH4's C bonded to 4 H", "eV": {"r²SCAN": -0.12, "HSE06": -0.01, "RPBE": -0.19, "PBEsol": 0.01}, "initial-state_part_in_r²SCAN_eV": 1.23, "final-state_part_in_r²SCAN_eV": -1.35}], "in_r²SCAN": {"bader_charge_without_and_with_the_hole_e": [0.1, -0.99]}}, {"line": "C 1s", "atom": "C4", "which_is": "C bonded to O and 2 C", "atoms_like_it_with_itself": 1, "bond_lengths_ang": {"O": [1.25], "C": [1.43, 1.53]}, "binding_energy_eV": {"r²SCAN": 292.31, "HSE06": 292.54, "RPBE": 292.07, "PBEsol": 292.3}, "shifts": [{"from": "free CH4's C bonded to 4 H", "eV": {"r²SCAN": 1.47, "HSE06": 1.7, "RPBE": 1.23, "PBEsol": 1.46}, "initial-state_part_in_r²SCAN_eV": 2.85, "final-state_part_in_r²SCAN_eV": -1.38}], "in_r²SCAN": {"bader_charge_without_and_with_the_hole_e": [0.8, -0.27]}}, {"line": "O 1s", "atom": "O5", "which_is": "O bonded to C", "atoms_like_it_with_itself": 1, "bond_lengths_ang": {"C": [1.25]}, "hydrogen_bonds": ["accepted from O, 1.49 Å from the H"], "binding_energy_eV": {"r²SCAN": 536.96, "HSE06": 536.93, "RPBE": 536.85, "PBEsol": 537.08}, "shifts": [{"from": "free H2O's O bonded to 2 H", "eV": {"r²SCAN": -2.94, "HSE06": -2.97, "RPBE": -3.05, "PBEsol": -2.82}, "initial-state_part_in_r²SCAN_eV": -0.41, "final-state_part_in_r²SCAN_eV": -2.53}], "in_r²SCAN": {"bader_charge_without_and_with_the_hole_e": [-1.18, -0.7]}}, {"line": "C 1s", "atom": "C6", "which_is": "C bonded to H and 2 C", "atoms_like_it_with_itself": 1, "bond_lengths_ang": {"H": [1.08], "C": [1.37, 1.43]}, "binding_energy_eV": {"r²SCAN": 289.72, "HSE06": 289.74, "RPBE": 289.61, "PBEsol": 289.83}, "shifts": [{"from": "free CH4's C bonded to 4 H", "eV": {"r²SCAN": -1.12, "HSE06": -1.1, "RPBE": -1.23, "PBEsol": -1.01}, "initial-state_part_in_r²SCAN_eV": 0.38, "final-state_part_in_r²SCAN_eV": -1.5}], "in_r²SCAN": {"bader_charge_without_and_with_the_hole_e": [-0.06, -1.27]}}, {"line": "C 1s", "atom": "C7", "which_is": "C bonded to O and 2 C", "atoms_like_it_with_itself": 1, "bond_lengths_ang": {"O": [1.32], "C": [1.37, 1.51]}, "binding_energy_eV": {"r²SCAN": 292.21, "HSE06": 292.37, "RPBE": 291.99, "PBEsol": 292.22}, "shifts": [{"from": "free CH4's C bonded to 4 H", "eV": {"r²SCAN": 1.37, "HSE06": 1.52, "RPBE": 1.15, "PBEsol": 1.38}, "initial-state_part_in_r²SCAN_eV": 2.9, "final-state_part_in_r²SCAN_eV": -1.53}], "in_r²SCAN": {"bader_charge_without_and_with_the_hole_e": [0.67, -0.48]}}, {"line": "O 1s", "atom": "O8", "which_is": "O bonded to H and C", "atoms_like_it_with_itself": 1, "bond_lengths_ang": {"H": [1.03], "C": [1.32]}, "hydrogen_bonds": ["donated to O, 1.49 Å from the H"], "binding_energy_eV": {"r²SCAN": 538.31, "HSE06": 538.28, "RPBE": 538.17, "PBEsol": 538.34}, "shifts": [{"from": "free H2O's O bonded to 2 H", "eV": {"r²SCAN": -1.59, "HSE06": -1.62, "RPBE": -1.73, "PBEsol": -1.56}, "initial-state_part_in_r²SCAN_eV": 0.5, "final-state_part_in_r²SCAN_eV": -2.09}], "in_r²SCAN": {"bader_charge_without_and_with_the_hole_e": [-1.23, -0.73]}}, {"line": "C 1s", "atom": "C9", "which_is": "C bonded to 4 C", "atoms_like_it_with_itself": 1, "bond_lengths_ang": {"C": [1.51, 1.53, 1.54, 1.54]}, "binding_energy_eV": {"r²SCAN": 290.98, "HSE06": 291.06, "RPBE": 290.91, "PBEsol": 291.1}, "shifts": [{"from": "free CH4's C bonded to 4 H", "eV": {"r²SCAN": 0.14, "HSE06": 0.22, "RPBE": 0.07, "PBEsol": 0.26}, "initial-state_part_in_r²SCAN_eV": 1.44, "final-state_part_in_r²SCAN_eV": -1.3}], "in_r²SCAN": {"bader_charge_without_and_with_the_hole_e": [0.09, -1.0]}}, {"line": "C 1s", "atom": "C10", "which_is": "C bonded to 3 H and C", "atoms_like_it_with_itself": 3, "bond_lengths_ang": {"H": [1.09, 1.09, 1.09], "C": [1.54]}, "binding_energy_eV": {"r²SCAN": 290.37, "HSE06": 290.4, "RPBE": 290.32, "PBEsol": 290.39}, "shifts": [{"from": "free CH4's C bonded to 4 H", "eV": {"r²SCAN": -0.47, "HSE06": -0.44, "RPBE": -0.52, "PBEsol": -0.45}, "initial-state_part_in_r²SCAN_eV": 0.43, "final-state_part_in_r²SCAN_eV": -0.9}], "in_r²SCAN": {"bader_charge_without_and_with_the_hole_e": [-0.01, -1.12], "range_of_the_like_atoms'_initial-state_shifts_from_this_one_eV": [0.0, 0.09]}}], "agreement_of_the_functionals": {"shifts_whose_sign_they_agree_on": 8, "shifts_whose_sign_they_disagree_on": 0, "other_shifts_within_0.1_eV_of_zero_in_one_or_more": 2, "their_mean_span": "0.21 eV, or 21% of the shifts' mean size"}, "structure": {"about": "In Å. The atoms with lines are numbered.", "atoms": ["C1 0.00 0.00 0.00", "C2 -1.17 1.41 1.70", "C3 -1.27 0.15 0.83", "C4 -2.48 0.28 -0.10", "O5 -2.31 0.26 -1.34", "C6 -3.79 0.43 0.47", "C7 -4.88 0.55 -0.36", "O8 -4.74 0.53 -1.67", "C9 -6.31 0.71 0.10", "C10 -6.84 2.04 -0.47", "C -1.46 -1.09 1.72", "C -6.44 0.72 1.62", "C -7.13 -0.45 -0.48", "H -2.34 -1.00 2.36", "H -0.58 -1.20 2.37", "H -1.56 -1.99 1.12", "H 0.15 0.86 -0.65", "H -0.05 -0.88 -0.64", "H 0.86 -0.09 0.67", "H -2.05 1.53 2.34", "H -1.07 2.30 1.09", "H -0.30 1.34 2.35", "H -3.92 0.45 1.54", "H -3.72 0.42 -1.81", "H -6.78 2.05 -1.55", "H -7.89 2.17 -0.18", "H -6.28 2.89 -0.07", "H -7.48 0.84 1.90", "H -6.08 -0.21 2.06", "H -5.88 1.55 2.07", "H -8.18 -0.34 -0.19", "H -6.77 -1.41 -0.09", "H -7.07 -0.47 -1.56"]}, "run_times": ["the ground state of a molecule in VASP, in PBEsol and then RPBE and then r²SCAN and then HSE06 (33 atoms): 462 s on 16 vCPUs (AMD EPYC).", "a core hole of a molecule in VASP, in PBEsol and then RPBE and then r²SCAN and then HSE06, 10 runs (33 atoms): 325 to 772 s each on 16 vCPUs (AMD EPYC, Intel Xeon)."]}